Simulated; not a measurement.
{"molecule": "Sn(iPr)(NMe2)", "what": "The cross section and rate for the ionisation of (dimethylamido)(isopropyl)tin by electrons, with its polarisability, in the gas", "formula": "C5H13NSn", "ligands": {"iPr": "isopropyl", "NMe2": "dimethylamido"}, "about": "Each species is calculated as one molecule in vacuum, in its lowest form found. Molecules are chosen to fill series, and some have never been made.", "series": ["The ions of Sn(NMe2)X, in the gas", "The ions of Sn(iPr)(NMe2)ₙ, in the gas"], "method": {"structure": "The lowest form found of the neutral, a singlet, from starts that the learned potential OrbMol-v2 proposed. It was relaxed in ωB97X-D3(BJ), in PySCF.", "cross_section": "The binary-encounter-Bethe (BEB) model of Kim and Rudd (Phys. Rev. A 50, 3954), a formula with no fitted constant, on the binding and kinetic energies of Hartree–Fock orbitals from PySCF 2.15.1. Those are in def2-TZVP. The level with the largest share (94%) of the orbital that ωB97X-D3(BJ)'s ion lacks is moved to ωB97M-V's vertical ionisation energy, as is any that lies above that, and the others keep Hartree–Fock's energies, which are often too deep. The rates depend strongly on those levels, so they're rougher than the peak. It's the total over all the ions that a collision gives, but leaves out excitation followed by autoionisation. Orbitals of like energies are listed together. Atoms beyond Ne have that basis uncontracted, and SBKJC core potentials, after Huo and Kim (Chem. Phys. Lett. 319, 576). Ionisation from those cores is left out.", "on_G₀W₀'s_levels": "The same sum, on ωB97X-D3(BJ)'s orbitals in that basis, with their binding energies from PySCF's G₀W₀ (density-fitted, by analytic continuation), and with no level moved. Each estimates a band of the photoelectron spectrum, without spin–orbit coupling, though beyond about 20 eV a real band often breaks up into satellites. Levels that DFT puts deeper than 40 eV only keep DFT's energies, and are marked so. A level's make-up is Löwdin's, in the free atoms' orbitals.", "dipole_and_polarisability": "ωB97M-V without its VV10 term, in PySCF, with all electrons in x2c-TZVPPall and diffuse functions. The polarisability is the electronic part alone, from the dipole in small static fields."}, "checks_against_measurements": ["On 13 measured peak cross sections of main-group molecules (etchants, CO2 and halides of Si, Ga, Ge and Sn), BEB on Hartree–Fock's levels is off by a mean of 1.54 Å² (20.6%), and it misses the limits that were set beforehand (20% in values, 50% in their differences, and 85% of those with the right sign). Its mean signed error is -9.8%, and its largest is 3.71 Å². Its differences between related molecules are 38% off, and 10 of the 11 that are clearly not zero have the right sign. On those 13, BEB on G₀W₀'s levels is off by 22.7%, and misses the limits too. On 7 more (alcohols, oxides of nitrogen and C2H2), which are too few to judge, the two are off by 12.5% and 20.6%, or 16.1% and 19.5% with a rough value for SiMe4.", "The rates, and the cross sections away from the peak, aren't checked.", "On 240 measured photoelectron bands up to 20 eV, of 50 small closed-shell molecules with no metal (matched in order), G₀W₀ is off by a mean of 0.24 eV (1.6%) and at most 1.0 eV, which passes the limit of 3% that was set beforehand. On 58 measured first bands of closed shells, many with heavy atoms, G₀W₀ is off by a mean of 0.15 eV (1.3%) and at most 0.5 eV, which passes the limit of 3% that was set beforehand. Radicals' aren't checked.", "On 16 measured polarisabilities (of hydrides, halides, three metallocenes and OsO4), ωB97M-V is off by a mean of 0.31 Å³ (3.6%), which passes the limit of 6% that was set beforehand, as do its trends. It had no case like this one, so this counts as unchecked."], "vertical_ionisation_energy_eV": {"ωB97M-V": 7.64, "PBE0-D3(BJ)": 7.46, "r²SCAN-D4": 7.38, "B2GP-PLYP-D3(BJ)": 7.55, "CCSD(T)": 7.65}, "Hartree–Fock_orbitals_[binding_eV,kinetic_eV,electrons]": [[8.0, 18.7, 2, "moved to the ionisation energy"], [9.2, 37.6, 2], [10.8, 30.8, 2], [12.8, 30.2, 2], [12.9, 33.6, 2], [13.7, 33.4, 2], [14.0, 26.0, 2], [14.4, 27.0, 4], [15.0, 28.1, 2], [15.8, 29.1, 2], [16.2, 29.7, 2], [16.6, 25.7, 2], [16.7, 22.9, 2], [17.6, 25.7, 2], [21.2, 32.6, 2], [22.5, 37.1, 2], [25.4, 35.7, 4], [28.3, 34.0, 2], [31.9, 46.2, 2], [305.5, 436.0, 10], [422.7, 602.0, 2]], "BEB_cross_section_Å²": {"8 eV": 0.124, "10 eV": 0.946, "12 eV": 1.99, "15 eV": 3.93, "20 eV": 8.37, "30 eV": 14.7, "50 eV": 19.6, "70 eV": 20.4, "100 eV": 19.5, "200 eV": 15.1, "500 eV": 8.72, "1000 eV": 5.24}, "its_peak": {"eV": 69, "Å²": 20.4}, "BEB_rate_coefficient_for_Maxwellian_electrons_m³_per_s": {"kT = 2 eV": {"value": 1.1e-15, "with_the_methods'_highest_and_lowest_ionisation_energies": [1.1e-15, 1.3e-15]}, "kT = 3 eV": {"value": 6.4e-15, "with_the_methods'_highest_and_lowest_ionisation_energies": [6.4e-15, 7e-15]}, "kT = 5 eV": {"value": 3.4e-14, "with_the_methods'_highest_and_lowest_ionisation_energies": [3.3e-14, 3.5e-14]}, "kT = 10 eV": {"value": 1.5e-13, "with_the_methods'_highest_and_lowest_ionisation_energies": [1.5e-13, 1.6e-13]}}, "on_G₀W₀'s_levels": {"G₀W₀_levels_[binding_eV,kinetic_eV,electrons,make-up]": [[7.8, 20.9, 2, "39% Sn 5p, 31% C 2p"], [8.4, 37.7, 2, "66% N 2p"], [10.2, 32.7, 2, "27% C 2p, 26% N 2p"], [11.9, 30.8, 2, "58% C 2p, 40% H 1s"], [12.0, 34.1, 2, "74% C 2p, 23% H 1s"], [12.9, 33.7, 2, "53% C 2p, 34% H 1s"], [13.2, 25.7, 2, "38% C 2p, 27% H 1s"], [13.6, 27.7, 4, "58% C 2p, 38% H 1s"], [13.9, 28.6, 2, "67% C 2p, 27% H 1s"], [14.7, 28.3, 2, "60% C 2p, 26% H 1s"], [15.0, 32.3, 2, "52% C 2p, 22% N 2p"], [15.3, 26.0, 2, "53% C 2p, 26% H 1s"], [15.4, 23.1, 2, "66% C 2p, 24% H 1s"], [16.2, 25.8, 2, "40% C 2p, 23% N 2p"], [18.8, 33.2, 2, "32% H 1s, 31% C 2s"], [20.0, 37.6, 2, "29% H 1s, 22% C 2s"], [22.1, 35.7, 2, "49% C 2s, 34% H 1s"], [22.7, 37.9, 2, "48% C 2s, 32% H 1s"], [24.4, 34.6, 2, "63% C 2s, 24% H 1s"], [27.1, 46.9, 2, "44% N 2s, 26% C 2s"], [279.5, 435.5, 10, "99% C 1s", "DFT's"], [391.8, 601.4, 2, "100% N 1s", "DFT's"]], "BEB_cross_section_Å²": {"8 eV": 0.0461, "10 eV": 0.971, "12 eV": 2.13, "15 eV": 4.65, "20 eV": 9.85, "30 eV": 16.9, "50 eV": 22.0, "70 eV": 22.7, "100 eV": 21.6, "200 eV": 16.6, "500 eV": 9.52, "1000 eV": 5.71}, "its_peak": {"eV": 67, "Å²": 22.7}, "BEB_rate_coefficient_for_Maxwellian_electrons_m³_per_s": {"kT = 2 eV": 1.2e-15, "kT = 3 eV": 7.3e-15, "kT = 5 eV": 3.9e-14, "kT = 10 eV": 1.8e-13}, "agreement": "Its first level, at 7.84 eV, is 3% above ωB97M-V's vertical ionisation energy without its spin–orbit shift. Its peak is 12% above that on Hartree–Fock's levels, and its rate at kT = 3 eV is 13% above theirs."}, "in_ωB97M-V": {"dipole_moment_D": 0.71, "mean_polarisability_Å³": 18.2}, "atoms_in_ωB97X-D3(BJ)_Å": "Sn 0.000 0.000 0.000; C 0.628 2.989 -0.365; C 0.613 1.721 -1.225; C -0.355 1.859 -2.407; H -0.363 3.185 0.083; H 1.350 2.919 0.465; H 0.895 3.883 -0.959; H 1.631 1.544 -1.612; H -1.399 1.980 -2.062; H -0.333 0.980 -3.071; H -0.123 2.747 -3.024; C 0.488 -2.861 -0.839; N 0.714 -1.470 -1.191; C 1.452 -1.344 -2.433; H 1.443 -3.409 -0.712; H -0.072 -2.934 0.107; H -0.093 -3.390 -1.619; H 1.648 -0.291 -2.672; H 0.896 -1.789 -3.281; H 2.428 -1.866 -2.374", "run_times": ["ωB97X-D3(BJ) relaxations of a neutral species, with its vibrations, and its single points in four functionals and with spin–orbit coupling, and its ions at that structure, its Hartree–Fock orbitals and its dipole in small fields, in PySCF (20 atoms): 706 s on 8 vCPUs (AMD EPYC).", "ωB97X-D3(BJ) single points of a neutral and its cation, with the neutral's Hartree–Fock orbitals and G0W0 levels, in PySCF (20 atoms): 122 s on 8 vCPUs (Intel Xeon)."]}